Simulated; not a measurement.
{"step": "SiCl4* → SiCl3* + Cl*", "face": "Co(0001)", "about": "Part of a network of reactions for the thermal atomic layer deposition of Co on itself. The slab was cut from the crystal at rev-vdW-DF2's lattice (a = 2.478, c = 4.003 Å), and is 6.0 Å thick, with its lowest 50% of atoms held. It's a magnet in rev-vdW-DF2, with up to 1.7 μB on an atom, and the learned potentials that proposed its structures take no spin. In rev-vdW-DF2's tests of this slab with Cl, CO and an adatom, a finer k-mesh than the energies' moved an energy of adsorption by up to 0.02 eV (1.2%), a wider cell (where the site was the same) by 0.01 eV (0.7%), and more held layers by 0.02 eV (0.9%), where the percentages are of those energies' mean size. r²SCAN+rVV10 makes the clean slab a stronger magnet than rev-vdW-DF2 does (1.80 μB an atom against 1.67), and can stand apart on it: counted from CH₄ and H₂, it puts a C atom 0.67 eV higher, against at most 0.13 on the pure metals without spin.", "method": "Plane-wave PAW DFT in our DFT code. rev-vdW-DF2 made the structures and vibrations, from starts that learned potentials proposed, and r²SCAN+rVV10, optB88-vdW and RPBE are single points on those structures. optB88-vdW is close kin to rev-vdW-DF2, so their agreement shows little, and RPBE has no dispersion, so it binds large fragments too weakly. A star marks what is adsorbed. Each fragment is alone in its cell on a clean face, where a film that grows is crowded and rough. Energies are electronic, with no zero-point energy unless they say so. The slab is Co64, with its lowest 32 atoms held, in a cell of 0.85 nm² by 25 Å, with a dipole correction. Its k-mesh is 2×2 shifted for structures and 3×3 shifted for energies, which are extrapolated from a Gaussian smearing of 0.2 eV. Each energy had a search for lower electronic states. rev-vdW-DF2's also tested for a magnet, and the other methods have spin only where it found one. Wavenumbers are with the slab held still, so by the reduced mass the stretch of a bond to one of its atoms is too low, by up to about half where that atom is much the lighter. Reactants and products are each at their lowest found, and apart, from runs that aren't among those timed here. For a metal complex that any cycle doses, a whole silane, H2, O2, O3 and N2O, that is only among the forms in which it lands from the gas. Free molecules and solids were relaxed in rev-vdW-DF2 too, in cells and meshes of their own, and each method has one cutoff for them and the slab. Atoms count as bonded within 1.22 times the sum of their covalent radii plus 0.1 Å, and hollows of different stacking aren't told apart.", "search": "The learned potential PET-MAD began 18 scans and 40 guesses with the bonds half made, and refined the lowest. Another learned potential climbed from 32 copies of the lowest tops. DFT tried 4 of the lowest paths, and a lower one may exist. Moves between sites and conformers are taken to be faster than the step. One calculator jumped between all these structures, which is the likely cause of any warning on its trajectory's energy.", "known_errors": ["Against 15 barriers of small molecules on Ru, Rh, Ir and NiAl, derived from measurements (three are those of functionals that match molecular beams, one of them RPBE), the mean absolute error was 0.41 eV (46% of the mean size) in rev-vdW-DF2, 0.50 (55%) in r²SCAN+rVV10, 0.35 (39%) in optB88-vdW and 0.16 (18%) in RPBE. On average rev-vdW-DF2 put the 7 from the gas 0.56 eV (77%) too low, the 5 splittings on the surface 0.29 eV (31%) too low and the 3 recombinations 0.28 eV (22%) too high. In rev-vdW-DF2, 29 differences between them of over 0.2 eV (0.87 on average) were 58% off, and 86% had the right sign. So rev-vdW-DF2 missed our pass mark (0.2 eV and 25%, with differences under 50% off and 85% right in sign). RPBE met it. Trends between faces are barely tested. No measured case had a halogen, a precursor or a large ligand, or was on Mo or a silicide.", "A random 162 steps were searched again on PET-MAD alone, about three times as hard and from another seed. In rev-vdW-DF2 its top was over 0.1 eV lower (about 14% of a typical barrier) in 24, and that much higher in 11. Only 10 of the lower ones were converged saddles that lead to the products, and those were at most 0.5 eV lower.", "As a test of the program alone, VASP made r²SCAN+rVV10 single points on the same structures for 1099 steps of smaller fragments without spin. Its barriers differed from our DFT code's by a mean 0.004 eV (0.6% of their mean size), and by at most 0.03."], "outcome": "The top is a saddle that was converged on DFT's forces, with a negative curvature along its mode. DFT relaxations from its two sides gave the structures before and after it. Those could stop at 0.05 eV/Å, so either may be a shelf and no true minimum. It's the highest point of a path of several stages, not all of which DFT followed.", "top_above_the_reactants_eV": {"rev-vdW-DF2": 0.44, "r²SCAN+rVV10": 0.43, "optB88-vdW": 0.55, "RPBE": 1.07, "range": "0.64 eV, 103% of their mean size (0.12 eV without RPBE)"}, "top_above_the_free_molecule_eV": {"rev-vdW-DF2": 0.01, "r²SCAN+rVV10": -0.11, "optB88-vdW": 0.0, "RPBE": 1.4, "range": "1.51 eV, 397% of their mean size (0.12 eV without RPBE)", "signs": "differ, but only by RPBE's"}, "reaction_energy_eV": {"rev-vdW-DF2": -1.76, "r²SCAN+rVV10": -1.92, "optB88-vdW": -1.6, "RPBE": -0.99, "range": "0.93 eV, 59% of their mean size (0.32 eV without RPBE)", "signs": "agree"}, "rates": {"about": "By transition-state theory, at kT/h over the highest in free energy of the top and the two sides, with no tunnelling, diffusion or count of equivalent paths. Where two fragments meet, a constant is per site, and is to be multiplied by both coverages. The adsorbate's atoms vibrate harmonically on a rigid slab, with imaginary modes and those under 50 cm⁻¹ raised to that, which understates the entropy of what is loosely bound.", "°C": [200, 300, 400], "forward": {"rev-vdW-DF2_zero_point_change_to_the_top_eV": -0.03, "rev-vdW-DF2_prefactor_over_the_top_at_300_°C_per_s": "3.4e+12", "log10_rate_constant_per_s": {"rev-vdW-DF2": [8.2, 9.0, 9.6], "r²SCAN+rVV10": [8.2, 9.0, 9.6], "optB88-vdW": [7.0, 8.0, 8.7], "RPBE": [1.5, 3.4, 4.8], "range": [6.7, 5.6, 4.8], "range_without_RPBE": [1.2, 1.0, 0.9]}}, "backward": {"rev-vdW-DF2_zero_point_change_to_the_top_eV": 0.0, "rev-vdW-DF2_prefactor_over_the_top_at_300_°C_per_s": "7.9e+12", "log10_rate_constant_per_s": {"rev-vdW-DF2": [-10.5, -6.4, -3.5], "r²SCAN+rVV10": [-12.2, -7.8, -4.7], "optB88-vdW": [-10.0, -6.0, -3.2], "RPBE": [-9.0, -5.2, -2.5], "range": [3.2, 2.6, 2.2], "range_without_RPBE": [2.2, 1.8, 1.5]}}, "from_the_gas": {"about": "Of an ideal gas that is trapped at every collision, and then either leaves or takes this step, on 15 sites a nm².", "collisions_per_site_and_s_at_10_Pa": [6200.0, 5600.0, 5200.0], "log10_chance_per_collision": {"rev-vdW-DF2": [-3.5, -3.3, -3.1], "r²SCAN+rVV10": [-2.2, -2.2, -2.2], "optB88-vdW": [-3.3, -3.2, -3.0], "RPBE": [-18.3, -15.5, -13.5], "range": [16.1, 13.3, 11.3], "range_without_RPBE": [1.3, 1.1, 0.9]}}}, "in_rev-vdW-DF2": {"apart": {"SiCl4*": "no bond to the slab", "Cl*": "Cl to 3 Co", "SiCl3*": "Cl to 1 Co (×2); Si to 3 Co"}, "along_the_path": {"before": {"eV_against_the_top_on_the_structures_mesh": -0.43, "parting_Cl1–Si2_Å": 2.04, "bonded": "no bond to the slab"}, "top": {"eV_against_the_top_on_the_structures_mesh": 0.0, "parting_Cl1–Si2_Å": 2.11, "bonded": "Cl to 1 Co (×3)"}, "after": {"eV_against_the_top_on_the_structures_mesh": -2.17, "parting_Cl1–Si2_Å": 3.01, "bonded": "Cl to 3 Co (×2); Si to 3 Co"}}, "at_the_top": {"bonds_to_the_slab_Å": {"Cl1–Co(s)": [2.51], "Cl4–Co(s)": [2.5], "Cl5–Co(s)": [2.5]}, "own_bonds_Å": {"Cl1–Si2": 2.11, "Si2–Cl3": 2.08, "Si2–Cl4": 2.1, "Si2–Cl5": 2.1}, "bader_charge_e": -0.25, "bader_charges_e": {"Cl1": -0.69, "Si2": 2.54, "Cl3": -0.71, "Cl4": -0.7, "Cl5": -0.7}, "work_function_eV": {"clean": 5.21, "with_it": 4.85}, "d_band_centre_of_the_bonded_atoms_when_clean_eV": -1.39, "moment_of_the_cell_μB": {"clean": 106.89, "with_it": 106.34}, "largest_move_of_a_slab_atom_Å": 0.12, "wavenumbers_cm-1": "118i 24 30 40 51 68 98 108 140 205 207 288 470 488 494", "structure_Å": "Cl1 0.00 0.00 2.48; Si2 -0.01 2.09 2.79; Cl3 -0.01 2.03 4.88; Cl4 -1.77 3.19 2.52; Cl5 1.76 3.19 2.52; Co(s) -0.02 0.87 0.12; Co(s) -1.29 3.04 0.07; Co(s) 1.24 3.04 0.07"}}, "notes": ["SiCl4* is taken as it lands from the gas, with no full bond from its Si to the slab. A form with one may be much lower, and may be the one in which it lands on another face.", "In RPBE the reactant lies above the free molecule at this structure, so that method's rates here mean little."], "run_times": ["a search for a fragment's poses with the learned potential PET-MAD (69 atoms): 490 s on 16 vCPUs (Intel Xeon).", "a search for a step's saddles with the learned potential PET-MAD (69 atoms): 1,350 s on 16 vCPUs (Intel Xeon).", "rev-vdW-DF2 search for a saddle and its ends in our DFT code, with the learned potential PET-MAD choosing the steps, 2 runs (69 atoms): 1,110 to 6,683 s each on 16 vCPUs (AMD EPYC, Intel Xeon).", "rev-vdW-DF2 relaxation of a slab in our DFT code (64 atoms): 82 s on 16 vCPUs (Intel Xeon).", "rev-vdW-DF2 single point on a slab in our DFT code, with a search for lower electronic states, 3 runs (64 to 69 atoms): 125 to 431 s each on 16 vCPUs (AMD EPYC, Intel Xeon).", "r²SCAN+rVV10 single point on a slab in our DFT code, with a search for lower electronic states, 2 runs (64 to 69 atoms): 301 to 352 s each on 16 vCPUs (AMD EPYC).", "optB88-vdW single point on a slab in our DFT code, with a search for lower electronic states, 2 runs (64 to 69 atoms): 136 to 354 s each on 16 vCPUs (AMD EPYC, Intel Xeon).", "RPBE single point on a slab in our DFT code, with a search for lower electronic states, 2 runs (64 to 69 atoms): 103 to 257 s each on 16 vCPUs (AMD EPYC, Intel Xeon).", "searches for saddles and their ends with a learned potential, and not DFT (69 atoms): 20 s on one shared H100.", "rev-vdW-DF2 force constants of an adsorbate by finite differences in our DFT code (69 atoms): 759 s on 16 vCPUs (AMD EPYC)."]}